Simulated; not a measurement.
{"formula": "Ba2Ag3Ga", "space_group": "Imm2", "property": "plasma frequency and Fermi velocity", "method": {"name": "r²SCAN", "program": "The DFT code and BoltzTraP2 26.3.1", "known_error": "In our tests on 28 metals, its plasma frequencies missed the measured ones by 13% in the median and were mostly too high, most of all in the magnets Fe and FeSn, at 1.7 and 2.6 times the measured."}, "notes": ["BoltzTraP2 interpolated the bands from 530 irreducible k-points. The sums over the Fermi surface are at 300 K, without spin–orbit coupling. The plasma frequency is Drude's, unscreened. All electrons are taken to have one mean free path λ, which isn't calculated. Correlations that make electrons heavier are left out.", "These are the figures of the magnetic order that is given, and can change much with that order.", "The remaining notes are on the crystal's structure and ground state.", "r²SCAN can give a metal moments that are too large, or that the real one lacks, and can choose the wrong order."], "structure": {"cell": {"a": 4.774, "b": 9.121, "c": 8.177}, "sites": [["Ba", "4d", 0, 0.2524, 0], ["Ag", "2a", 0, 0, 0.3185], ["Ag", "2a", 0, 0, 0.6648], ["Ag", "2b", 0, 0.5, 0.3492], ["Ga", "2b", 0, 0.5, 0.6742]], "relaxed_in": "r²SCAN", "starting_structure": "a calculated one, made by putting other elements into a structure from the Materials Project or the Crystallography Open Database and relaxing it with the learned potential PET-OMat"}, "values": {"plasma_frequency_eV": 3.12, "rms_fermi_velocity_1e5_m_per_s": 4.07, "resistivity_times_mean_free_path_1e-16_ohm_m2": 24.9, "lowest_plasma_frequency_eV": 2.23, "highest_plasma_frequency_eV": 3.99, "resistivity_times_mean_free_path_along_best_axis_1e-16_ohm_m2": 18.8, "resistivity_times_mean_free_path_along_worst_axis_1e-16_ohm_m2": 38.1, "spin_polarisation_of_current_percent": -22}, "ground_state": {"method": "r²SCAN", "program": "dft", "energy_above_hull_meV_per_atom": 50, "magnetic_order": "ferromagnetic", "kind_of_order_is_decided_in_this_method": false}, "notes_on_the_results": {"notes": ["The plasma frequency is 3.99 eV along a, 2.87 along c and 2.23 along b, with a root mean square of 3.12.", "The resistivity times λ is 18.8 × 10⁻¹⁶ Ω m² along a, 24.5 along c and 38.1 along b, with a harmonic mean of 24.9.", "The mean plasma frequency is 1.95 eV for the majority spin and 2.43 eV for the minority spin, which add in squares. In these sums the two spins have 0.28 and 0.39 states per eV and atom, with root-mean-square velocities of 3.92 and 4.17 × 10⁵ m/s. With one relaxation time, the current's spin polarisation is 22%, in favour of the minority spin."]}, "run_times": {"this_property": ["r²SCAN single point with band energies, 5 runs (6 atoms, 540 k-points, spin-polarised): from 22 s (bands at 89 k-points) to 52 s (bands at 320 k-points) on 16 vCPUs (AMD EPYC), summing to 3.4 min.", "BoltzTraP2, band interpolation and Boltzmann transport, 3 runs (6 atoms, 8 bands): from 8 s (89 irreducible k-points) to 9 s (530 irreducible k-points) on 4 vCPUs (AMD EPYC), summing to 26 s.", "Together these used 56 vCPU-minutes."]}}